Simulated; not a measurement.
{"formula": "Y6NiSb2", "space_group": "P-62m", "property": "a calculation that gave no result", "of": {"calculation": "magnetocrystalline anisotropy", "settings": {"functional": "r2SCAN", "self-consistent": false}}, "method": {"name": "magnetocrystalline anisotropy, for the crystal as relaxed in r²SCAN+rVV10", "program": "dft"}, "notes": ["The remaining notes are on the crystal's structure and ground state.", "r²SCAN+rVV10 can give a metal moments that are too large, or that the real one lacks, and can choose the wrong order."], "structure": {"cell": {"a": 8.273, "c": 4.066}, "sites": [["Y", "3f", 0.4058, 0, 0], ["Y", "3g", 0.7622, 0, 0.5], ["Ni", "1a", 0, 0, 0], ["Sb", "2d", "1/3", "2/3", 0.5]], "relaxed_in": "r²SCAN+rVV10", "starting_structure": "a calculated one from the Alexandria database"}, "ground_state": {"method": "r²SCAN+rVV10", "program": "dft", "energy_above_hull_meV_per_atom": 9, "magnetic_order": "ferromagnetic"}, "notes_on_the_results": {"notes": ["The anisotropy is not settled, since the spins' response to spin–orbit coupling could not be solved."]}, "run_times": {"this_calculation": ["r²SCAN single point with force-theorem magnetic anisotropy, stopped by an error (9 atoms, 225 k-points, spin-polarised): 52 s on 16 vCPUs (AMD EPYC)."]}}